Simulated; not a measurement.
{"material": "amorphous Si₀.₇Sc₀.₃O₁.₈₅ on GaN", "family": "amorphous insulators on GaN and silicon carbide", "design": {"channel": "GaN", "host": "Si", "guest": "Sc", "share": 0.3, "nitrogen": 0}, "what": "one periodic stack of amorphous Si₀.₇Sc₀.₃O₁.₈₅ and GaN(0001), with two interfaces", "formula": "Ga120Sc12H18N120O83Si28", "method": "Quenched from the melt with the learned potential PET-MAD, and partly relaxed in r²SCAN with the channel's inner planes held. The barriers use this stack's line-up, HSE06 edges for the channel, and dielectric-dependent PBE0 edges for the vibrating glass. The channel is two mirrored halves, whose backs are capped with hydrogen and face each other across a gap.", "check_against_measurements": {"summary": "Barriers for holes were compared with 18 photoemission values from three groups, mostly of simple oxides on GaN. A change of insulator within one group's values was 0.63 eV off, against 1.03 eV for predicting no change, but among the metal oxides alone it was hardly better than predicting no change. Barriers for electrons failed the same check (1.6 eV off, no better than no change), and oxynitrides, the interface's own dipole and the other properties are unchecked.", "properties": {"barrier for holes": {"bar": "missed, with an error in a change of 0.63 eV, where 0.5 was allowed and predicting no change gives 1.03", "least_change_taken_as_resolved": "0.65 eV"}}, "failed": {"barrier for electrons": "an error in a change of 1.63 eV, against a bar of 0.50 and 1.60 for predicting no change"}}, "known_limit": "Against 12 measured cases on GaN and SiC, ten of this method's conduction edges were within about 0.8 eV, as often high as low. MgO's was about 3 eV too low, and that of an oxide of Al and Ti 1.5 eV too high. So a change in the barrier for electrons between insulators was no better than predicting none.", "caveats": ["By our own rule, a cell is partly crystallised if its cations' strongest Bragg peak is over half a perfect crystal's. Glassy ones have 0.15 to 0.4 of it, and some lie between.", "The hybrid's gaps of these glasses can miss those of real films by about 2 eV either way. Silica's is 9.9 eV against a measured 8.9 (Afanas'ev and Stesmans, 2000), and MgO's barriers on GaN are 2.3 eV for holes and 0.1 for electrons, against a measured 1.2 and 2.8 (Supardan and colleagues, 2019)."], "against_photoemission": "This very pair wasn't compared. In the check's SiO₂ on GaN, the barrier for holes is within 0.1 eV of the median of 2 series of measurements (whose values span 1.2 eV). This design may miss by another amount.", "quench_ps": 13.8, "partly_crystallised": false, "strongest_bragg_peak_of_the_cations": 0.216, "barriers_ev": {"electrons": 3.035, "holes": 2.067}, "r2scan_gap_at_one_k_point_ev": 2.156, "largest_force_left_ev_angstrom": 0.026, "structure_from_learned_potential": {"lattice_angstrom": [[9.567, 5.524, 0.0], [-9.567, 5.524, 0.0], [0.0, 0.0, 47.381]], "sites_fractional": [["Ga", 0.9986, 0.5015, 0.5911], ["Ga", 0.1683, 0.8425, 0.5934], ["Ga", 0.0025, 0.0063, 0.5927], ["Ga", 0.16, 0.3341, 0.5918], ["Ga", 0.3346, 0.671, 0.5923], ["Ga", 0.3348, 0.1712, 0.5899], ["Ga", 0.5008, 0.4972, 0.5902], ["Ga", 0.6653, 0.8291, 0.5944], ["Ga", 0.4947, 0.9969, 0.5924], ["Ga", 0.6664, 0.332, 0.5904], ["Ga", 0.8297, 0.6616, 0.59], ["Ga", 0.8334, 0.1688, 0.5919], ["N", 0.1681, 0.6737, 0.5801], ["N", 0.3326, 0.0028, 0.5776], ["N", 0.1638, 0.1704, 0.5781], ["N", 0.3323, 0.5007, 0.5799], ["N", 0.5036, 0.8332, 0.579], ["N", 0.5, 0.3332, 0.5766], ["N", 0.6649, 0.6668, 0.578], ["N", 0.8311, 0.9976, 0.5803], ["N", 0.6634, 0.1626, 0.5792], ["N", 0.8336, 0.4997, 0.577], ["N", 0.9963, 0.8344, 0.5793], ["N", 0.9985, 0.335, 0.5768], ["Ga", 0.1669, 0.6681, 0.538], ["Ga", 0.3333, 0.0, 0.5372], ["Ga", 0.1658, 0.1671, 0.5371], ["Ga", 0.3328, 0.4999, 0.5377], ["Ga", 0.5013, 0.8335, 0.5378], ["Ga", 0.4999, 0.3331, 0.5364], ["Ga", 0.6665, 0.6675, 0.5371], ["Ga", 0.8329, 0.9992, 0.5382], ["Ga", 0.6661, 0.1657, 0.5376], ["Ga", 0.8336, 0.4998, 0.5366], ["Ga", 0.0, 0.8339, 0.5377], ["Ga", 0.9999, 0.3334, 0.5367], ["N", 0.0, 0.5, 0.5239], ["N", 0.1667, 0.8333, 0.5239], ["N", 0.0, 0.0, 0.5239], ["N", 0.1667, 0.3333, 0.5239], ["N", 0.3333, 0.6667, 0.5239], ["N", 0.3333, 0.1667, 0.5239], ["N", 0.5, 0.5, 0.5239], ["N", 0.6667, 0.8333, 0.5239], ["N", 0.5, 0.0, 0.5239], ["N", 0.6667, 0.3333, 0.5239], ["N", 0.8333, 0.6667, 0.5239], ["N", 0.8333, 0.1667, 0.5239], ["Ga", 0.0, 0.5, 0.4825], ["Ga", 0.1667, 0.8333, 0.4825], ["Ga", 0.0, 0.0, 0.4825], ["Ga", 0.1667, 0.3333, 0.4825], ["Ga", 0.3333, 0.6667, 0.4825], ["Ga", 0.3333, 0.1667, 0.4825], ["Ga", 0.5, 0.5, 0.4825], ["Ga", 0.6667, 0.8333, 0.4825], ["Ga", 0.5, 0.0, 0.4825], ["Ga", 0.6667, 0.3333, 0.4825], ["Ga", 0.8333, 0.6667, 0.4825], ["Ga", 0.8333, 0.1667, 0.4825], ["N", 0.1667, 0.6667, 0.469], ["N", 0.3333, 1.0, 0.469], ["N", 0.1667, 0.1667, 0.469], ["N", 0.3333, 0.5, 0.469], ["N", 0.5, 0.8333, 0.469], ["N", 0.5, 0.3333, 0.469], ["N", 0.6667, 0.6667, 0.469], ["N", 0.8333, 1.0, 0.469], ["N", 0.6667, 0.1667, 0.469], ["N", 0.8333, 0.5, 0.469], ["N", 0.0, 0.8333, 0.469], ["N", 1.0, 0.3333, 0.469], ["Ga", 0.1667, 0.6667, 0.4277], ["Ga", 0.3333, 1.0, 0.4277], ["Ga", 0.1667, 0.1667, 0.4277], ["Ga", 0.3333, 0.5, 0.4277], ["Ga", 0.5, 0.8333, 0.4277], ["Ga", 0.5, 0.3333, 0.4277], ["Ga", 0.6667, 0.6667, 0.4277], ["Ga", 0.8333, 1.0, 0.4277], ["Ga", 0.6667, 0.1667, 0.4277], ["Ga", 0.8333, 0.5, 0.4277], ["Ga", 0.0, 0.8333, 0.4277], ["Ga", 1.0, 0.3333, 0.4277], ["N", 0.0, 0.5, 0.4142], ["N", 0.1667, 0.8333, 0.4142], ["N", 0.0, 0.0, 0.4142], ["N", 0.1667, 0.3333, 0.4142], ["N", 0.3333, 0.6667, 0.4142], ["N", 0.3333, 0.1667, 0.4142], ["N", 0.5, 0.5, 0.4142], ["N", 0.6667, 0.8333, 0.4142], ["N", 0.5, 0.0, 0.4142], ["N", 0.6667, 0.3333, 0.4142], ["N", 0.8333, 0.6667, 0.4142], ["N", 0.8333, 0.1667, 0.4142], ["Ga", 0.0, 0.5, 0.3729], ["Ga", 0.1667, 0.8333, 0.3729], ["Ga", 0.0, 0.0, 0.3729], ["Ga", 0.1667, 0.3333, 0.3729], ["Ga", 0.3333, 0.6667, 0.3729], ["Ga", 0.3333, 0.1667, 0.3729], ["Ga", 0.5, 0.5, 0.3729], ["Ga", 0.6667, 0.8333, 0.3729], ["Ga", 0.5, 0.0, 0.3729], ["Ga", 0.6667, 0.3333, 0.3729], ["Ga", 0.8333, 0.6667, 0.3729], ["Ga", 0.8333, 0.1667, 0.3729], ["N", 0.1667, 0.6667, 0.3594], ["N", 0.3333, 1.0, 0.3594], ["N", 0.1667, 0.1667, 0.3594], ["N", 0.3333, 0.5, 0.3594], ["N", 0.5, 0.8333, 0.3594], ["N", 0.5, 0.3333, 0.3594], ["N", 0.6667, 0.6667, 0.3594], ["N", 0.8333, 1.0, 0.3594], ["N", 0.6667, 0.1667, 0.3594], ["N", 0.8333, 0.5, 0.3594], ["N", 0.0, 0.8333, 0.3594], ["N", 1.0, 0.3333, 0.3594], ["H", 0.3333, 1.0, 0.3379], ["H", 0.1667, 0.1667, 0.3379], ["H", 0.3333, 0.5, 0.3379], ["H", 0.5, 0.8333, 0.3379], ["H", 0.6667, 0.6667, 0.3379], ["H", 0.6667, 0.1667, 0.3379], ["H", 0.8333, 0.5, 0.3379], ["H", 0.0, 0.8333, 0.3379], ["H", 1.0, 0.3333, 0.3379], ["Ga", 0.0013, 0.5031, 0.9977], ["Ga", 0.1705, 0.8357, 0.0005], ["Ga", 0.006, 0.0036, 0.9998], ["Ga", 0.1776, 0.3507, 0.0003], ["Ga", 0.3273, 0.6501, 0.0005], ["Ga", 0.338, 0.1687, 0.9972], ["Ga", 0.5122, 0.5065, 0.9999], ["Ga", 0.6736, 0.8387, 0.0009], ["Ga", 0.4993, 0.9998, 0.0008], ["Ga", 0.6659, 0.3283, 0.998], ["Ga", 0.84, 0.6711, 0.003], ["Ga", 0.8308, 0.164, 0.9998], ["N", 0.1697, 0.6663, 0.0132], ["N", 0.3325, 0.002, 0.0143], ["N", 0.1727, 0.1765, 0.0108], ["N", 0.3475, 0.5012, 0.016], ["N", 0.4982, 0.8265, 0.011], ["N", 0.504, 0.3366, 0.0127], ["N", 0.6745, 0.6739, 0.0146], ["N", 0.8387, 0.0018, 0.0139], ["N", 0.668, 0.1655, 0.0145], ["N", 0.8336, 0.4987, 0.0121], ["N", 0.0047, 0.8371, 0.0152], ["N", 0.0007, 0.334, 0.0119], ["Ga", 0.1668, 0.6668, 0.0545], ["Ga", 0.3329, 0.0007, 0.0547], ["Ga", 0.1686, 0.1685, 0.0536], ["Ga", 0.3355, 0.5, 0.0559], ["Ga", 0.4994, 0.8324, 0.0541], ["Ga", 0.5004, 0.3334, 0.0538], ["Ga", 0.6671, 0.6673, 0.0554], ["Ga", 0.8345, 0.0005, 0.0549], ["Ga", 0.667, 0.1671, 0.0548], ["Ga", 0.833, 0.4984, 0.0541], ["Ga", 0.001, 0.8343, 0.0555], ["Ga", 0.9998, 0.3332, 0.0539], ["N", 0.0, 0.5, 0.0683], ["N", 0.1667, 0.8333, 0.0683], ["N", 0.0, 0.0, 0.0683], ["N", 0.1667, 0.3333, 0.0683], ["N", 0.3333, 0.6667, 0.0683], ["N", 0.3333, 0.1667, 0.0683], ["N", 0.5, 0.5, 0.0683], ["N", 0.6667, 0.8333, 0.0683], ["N", 0.5, 0.0, 0.0683], ["N", 0.6667, 0.3333, 0.0683], ["N", 0.8333, 0.6667, 0.0683], ["N", 0.8333, 0.1667, 0.0683], ["Ga", 0.0, 0.5, 0.1096], ["Ga", 0.1667, 0.8333, 0.1096], ["Ga", 0.0, 0.0, 0.1096], ["Ga", 0.1667, 0.3333, 0.1096], ["Ga", 0.3333, 0.6667, 0.1096], ["Ga", 0.3333, 0.1667, 0.1096], ["Ga", 0.5, 0.5, 0.1096], ["Ga", 0.6667, 0.8333, 0.1096], ["Ga", 0.5, 0.0, 0.1096], ["Ga", 0.6667, 0.3333, 0.1096], ["Ga", 0.8333, 0.6667, 0.1096], ["Ga", 0.8333, 0.1667, 0.1096], ["N", 0.1667, 0.6667, 0.1231], ["N", 0.3333, 1.0, 0.1231], ["N", 0.1667, 0.1667, 0.1231], ["N", 0.3333, 0.5, 0.1231], ["N", 0.5, 0.8333, 0.1231], ["N", 0.5, 0.3333, 0.1231], ["N", 0.6667, 0.6667, 0.1231], ["N", 0.8333, 1.0, 0.1231], ["N", 0.6667, 0.1667, 0.1231], ["N", 0.8333, 0.5, 0.1231], ["N", 0.0, 0.8333, 0.1231], ["N", 1.0, 0.3333, 0.1231], ["Ga", 0.1667, 0.6667, 0.1644], ["Ga", 0.3333, 1.0, 0.1644], ["Ga", 0.1667, 0.1667, 0.1644], ["Ga", 0.3333, 0.5, 0.1644], ["Ga", 0.5, 0.8333, 0.1644], ["Ga", 0.5, 0.3333, 0.1644], ["Ga", 0.6667, 0.6667, 0.1644], ["Ga", 0.8333, 1.0, 0.1644], ["Ga", 0.6667, 0.1667, 0.1644], ["Ga", 0.8333, 0.5, 0.1644], ["Ga", 0.0, 0.8333, 0.1644], ["Ga", 1.0, 0.3333, 0.1644], ["N", 0.0, 0.5, 0.178], ["N", 0.1667, 0.8333, 0.178], ["N", 0.0, 0.0, 0.178], ["N", 0.1667, 0.3333, 0.178], ["N", 0.3333, 0.6667, 0.178], ["N", 0.3333, 0.1667, 0.178], ["N", 0.5, 0.5, 0.178], ["N", 0.6667, 0.8333, 0.178], ["N", 0.5, 0.0, 0.178], ["N", 0.6667, 0.3333, 0.178], ["N", 0.8333, 0.6667, 0.178], ["N", 0.8333, 0.1667, 0.178], ["Ga", 0.0, 0.5, 0.2193], ["Ga", 0.1667, 0.8333, 0.2193], ["Ga", 0.0, 0.0, 0.2193], ["Ga", 0.1667, 0.3333, 0.2193], ["Ga", 0.3333, 0.6667, 0.2193], ["Ga", 0.3333, 0.1667, 0.2193], ["Ga", 0.5, 0.5, 0.2193], ["Ga", 0.6667, 0.8333, 0.2193], ["Ga", 0.5, 0.0, 0.2193], ["Ga", 0.6667, 0.3333, 0.2193], ["Ga", 0.8333, 0.6667, 0.2193], ["Ga", 0.8333, 0.1667, 0.2193], ["N", 0.1667, 0.6667, 0.2328], ["N", 0.3333, 1.0, 0.2328], ["N", 0.1667, 0.1667, 0.2328], ["N", 0.3333, 0.5, 0.2328], ["N", 0.5, 0.8333, 0.2328], ["N", 0.5, 0.3333, 0.2328], ["N", 0.6667, 0.6667, 0.2328], ["N", 0.8333, 1.0, 0.2328], ["N", 0.6667, 0.1667, 0.2328], ["N", 0.8333, 0.5, 0.2328], ["N", 0.0, 0.8333, 0.2328], ["N", 1.0, 0.3333, 0.2328], ["H", 0.3333, 1.0, 0.2543], ["H", 0.1667, 0.1667, 0.2543], ["H", 0.3333, 0.5, 0.2543], ["H", 0.5, 0.8333, 0.2543], ["H", 0.6667, 0.6667, 0.2543], ["H", 0.6667, 0.1667, 0.2543], ["H", 0.8333, 0.5, 0.2543], ["H", 0.0, 0.8333, 0.2543], ["H", 1.0, 0.3333, 0.2543], ["O", 0.3797, 0.6942, 0.8694], ["O", 0.9264, 0.1868, 0.8418], ["O", 0.4376, 0.2839, 0.708], ["Si", 0.4389, 0.8665, 0.7435], ["Sc", 0.5684, 0.4883, 0.7065], ["Si", 0.152, 0.0238, 0.8226], ["O", 0.3422, 0.9056, 0.7259], ["O", 0.7258, 0.1053, 0.7672], ["Si", 0.2252, 0.4242, 0.7056], ["O", 0.9891, 0.4793, 0.629], ["O", 0.3131, 0.4738, 0.781], ["O", 0.7703, 0.7402, 0.7976], ["Sc", 0.8825, 0.8235, 0.7165], ["Sc", 0.0621, 0.7629, 0.8481], ["O", 0.5178, 0.6857, 0.8135], ["O", 0.061, 0.2701, 0.7821], ["O", 0.4422, 0.9496, 0.6287], ["Si", 0.9357, 0.339, 0.7083], ["O", 0.9052, 0.4622, 0.7178], ["O", 0.0116, 0.9807, 0.9615], ["O", 0.3374, 0.8491, 0.9043], ["O", 0.1258, 0.8141, 0.9631], ["O", 0.995, 0.8409, 0.6832], ["O", 0.5567, 0.1961, 0.7917], ["Si", 0.1693, 0.419, 0.7974], ["O", 0.9879, 0.8927, 0.829], ["O", 0.8799, 0.2874, 0.8913], ["Sc", 0.8675, 0.1695, 0.8012], ["Sc", 0.6708, 0.3633, 0.8143], ["Sc", 0.1887, 0.8604, 0.6996], ["O", 0.5147, 0.4878, 0.6295], ["O", 0.0295, 0.0185, 0.6338], ["O", 0.8963, 0.0072, 0.7948], ["Si", 0.4976, 0.1504, 0.9497], ["O", 0.0577, 0.3231, 0.9344], ["O", 0.6035, 0.9396, 0.9221], ["Si", 0.009, 0.842, 0.9505], ["Si", 0.903, 0.5887, 0.7353], ["Sc", 0.738, 0.1625, 0.8598], ["O", 0.4634, 0.9282, 0.7758], ["O", 0.3645, 0.1674, 0.9592], ["O", 0.2391, 0.5011, 0.97], ["Si", 0.6043, 0.6251, 0.797], ["Si", 0.2644, 0.6909, 0.8909], ["Sc", 0.8845, 0.8252, 0.651], ["O", 0.8506, 0.3514, 0.8005], ["O", 0.2364, 0.0638, 0.6767], ["O", 0.5615, 0.6179, 0.7624], ["O", 0.1151, 0.6477, 0.8747], ["O", 0.2467, 0.5365, 0.6825], ["O", 0.2153, 0.5833, 0.9178], ["O", 0.1665, 0.1075, 0.7268], ["O", 0.1452, 0.3619, 0.6314], ["Si", 0.1889, 0.0378, 0.6427], ["Si", 0.8518, 0.6755, 0.9031], ["O", 0.7144, 0.6839, 0.9147], ["O", 0.2651, 0.799, 0.6704], ["Si", 0.1297, 0.4863, 0.9443], ["O", 0.9085, 0.5604, 0.7686], ["O", 0.0817, 0.3649, 0.7235], ["O", 0.2352, 0.3035, 0.6864], ["O", 0.7097, 0.8452, 0.9573], ["Si", 0.3926, 0.8244, 0.651], ["Si", 0.9769, 0.2327, 0.9069], ["O", 0.6392, 0.2884, 0.9606], ["Si", 0.7519, 0.046, 0.7366], ["Si", 0.6585, 0.485, 0.6412], ["Si", 0.2744, 0.1892, 0.7013], ["Sc", 0.3378, 0.4983, 0.6515], ["O", 0.0143, 0.5118, 0.9594], ["O", 0.8423, 0.7071, 0.9628], ["O", 0.3717, 0.6984, 0.7479], ["O", 0.812, 0.1846, 0.7169], ["O", 0.1713, 0.06, 0.7895], ["O", 0.9636, 0.3391, 0.6752], ["Si", 0.9663, 0.5153, 0.7957], ["Si", 0.402, 0.5752, 0.7556], ["O", 0.7255, 0.3321, 0.8533], ["O", 0.508, 0.1201, 0.9158], ["O", 0.8776, 0.6764, 0.8696], ["O", 0.2278, 0.9462, 0.836], ["O", 0.5567, 0.5669, 0.9625], ["O", 0.8739, 0.0677, 0.9155], ["Si", 0.9874, 0.3434, 0.6417], ["O", 0.7664, 0.6052, 0.7267], ["O", 0.5195, 0.613, 0.6769], ["O", 0.528, 0.854, 0.6702], ["O", 0.4784, 0.0066, 0.9636], ["O", 0.655, 0.0548, 0.8184], ["O", 0.0264, 0.7472, 0.7288], ["O", 0.6726, 0.4885, 0.6744], ["O", 0.9627, 0.5977, 0.8231], ["Si", 0.6929, 0.6889, 0.9483], ["O", 0.6598, 0.3534, 0.6278], ["O", 0.6853, 0.8088, 0.6342], ["O", 0.7604, 0.8311, 0.6844], ["O", 0.7445, 0.8782, 0.8427], ["O", 0.1553, 0.8867, 0.6305], ["O", 0.787, 0.1105, 0.9632], ["Sc", 0.8931, 0.478, 0.8778], ["O", 0.1608, 0.1551, 0.8401], ["Si", 0.0923, 0.2474, 0.8497], ["Si", 0.841, 0.8779, 0.8175], ["Sc", 0.5406, 0.8151, 0.8444], ["O", 0.8694, 0.1948, 0.6293], ["O", 0.1186, 0.531, 0.791], ["Si", 0.5867, 0.071, 0.7888], ["O", 0.3584, 0.6784, 0.6319], ["O", 0.8659, 0.9916, 0.7375], ["O", 0.5906, 0.4802, 0.8069], ["O", 0.9865, 0.8143, 0.9169], ["O", 0.361, 0.4777, 0.7269], ["O", 0.1735, 0.3924, 0.831], ["O", 0.5953, 0.9236, 0.7291], ["Sc", 0.065, 0.1016, 0.7634], ["Si", 0.4979, 0.9756, 0.9044], ["O", 0.7987, 0.6352, 0.6294], ["Si", 0.6154, 0.7753, 0.6668], ["Si", 0.7475, 0.9978, 0.9391], ["O", 0.8384, 0.5284, 0.9119], ["O", 0.5632, 0.9962, 0.8724], ["O", 0.0969, 0.2572, 0.8837], ["O", 0.3097, 0.1746, 0.6278]]}, "structure_after_r2scan": {"lattice_angstrom": [[9.567, 5.524, 0.0], [-9.567, 5.524, 0.0], [0.0, 0.0, 47.381]], "sites_fractional": [["Ga", 0.9977, 0.4998, 0.5918], ["Ga", 0.1672, 0.8409, 0.5935], ["Ga", 0.0018, 0.0047, 0.5929], ["Ga", 0.1592, 0.3329, 0.5921], ["Ga", 0.3341, 0.67, 0.5926], ["Ga", 0.3341, 0.1699, 0.5904], ["Ga", 0.4998, 0.4961, 0.5905], ["Ga", 0.6647, 0.828, 0.5946], ["Ga", 0.494, 0.9955, 0.5927], ["Ga", 0.6653, 0.3306, 0.5906], ["Ga", 0.8285, 0.6599, 0.5904], ["Ga", 0.8326, 0.1673, 0.5921], ["N", 0.1673, 0.672, 0.5803], ["N", 0.3322, 0.0017, 0.5778], ["N", 0.1633, 0.1693, 0.5784], ["N", 0.3313, 0.4997, 0.58], ["N", 0.5029, 0.832, 0.5792], ["N", 0.4988, 0.332, 0.5768], ["N", 0.6642, 0.6656, 0.5782], ["N", 0.8308, 0.9963, 0.5804], ["N", 0.6627, 0.1614, 0.5793], ["N", 0.8331, 0.4985, 0.5773], ["N", 0.9952, 0.8329, 0.5795], ["N", 0.998, 0.334, 0.577], ["Ga", 0.1667, 0.6678, 0.5382], ["Ga", 0.3334, 0.0, 0.5373], ["Ga", 0.1658, 0.1671, 0.5373], ["Ga", 0.3327, 0.4998, 0.5378], ["Ga", 0.5012, 0.8335, 0.5379], ["Ga", 0.4998, 0.3329, 0.5365], ["Ga", 0.6664, 0.6673, 0.5372], ["Ga", 0.8328, 0.9991, 0.5383], ["Ga", 0.6659, 0.1655, 0.5378], ["Ga", 0.8337, 0.4998, 0.5368], ["Ga", 0.9997, 0.8335, 0.5378], ["Ga", 0.9999, 0.3334, 0.5369], ["N", 0.0, 0.5, 0.5239], ["N", 0.1667, 0.8333, 0.5239], ["N", 0.0, 0.0, 0.5239], ["N", 0.1667, 0.3333, 0.5239], ["N", 0.3333, 0.6667, 0.5239], ["N", 0.3333, 0.1667, 0.5239], ["N", 0.5, 0.5, 0.5239], ["N", 0.6667, 0.8333, 0.5239], ["N", 0.5, 0.0, 0.5239], ["N", 0.6667, 0.3333, 0.5239], ["N", 0.8333, 0.6667, 0.5239], ["N", 0.8333, 0.1667, 0.5239], ["Ga", 0.0, 0.5, 0.4825], ["Ga", 0.1667, 0.8333, 0.4825], ["Ga", 0.0, 0.0, 0.4825], ["Ga", 0.1667, 0.3333, 0.4825], ["Ga", 0.3333, 0.6667, 0.4825], ["Ga", 0.3333, 0.1667, 0.4825], ["Ga", 0.5, 0.5, 0.4825], ["Ga", 0.6667, 0.8333, 0.4825], ["Ga", 0.5, 0.0, 0.4825], ["Ga", 0.6667, 0.3333, 0.4825], ["Ga", 0.8333, 0.6667, 0.4825], ["Ga", 0.8333, 0.1667, 0.4825], ["N", 0.1667, 0.6667, 0.469], ["N", 0.3333, 1.0, 0.469], ["N", 0.1667, 0.1667, 0.469], ["N", 0.3333, 0.5, 0.469], ["N", 0.5, 0.8333, 0.469], ["N", 0.5, 0.3333, 0.469], ["N", 0.6667, 0.6667, 0.469], ["N", 0.8333, 1.0, 0.469], ["N", 0.6667, 0.1667, 0.469], ["N", 0.8333, 0.5, 0.469], ["N", 0.0, 0.8333, 0.469], ["N", 1.0, 0.3333, 0.469], ["Ga", 0.1667, 0.6667, 0.4277], ["Ga", 0.3333, 1.0, 0.4277], ["Ga", 0.1667, 0.1667, 0.4277], ["Ga", 0.3333, 0.5, 0.4277], ["Ga", 0.5, 0.8333, 0.4277], ["Ga", 0.5, 0.3333, 0.4277], ["Ga", 0.6667, 0.6667, 0.4277], ["Ga", 0.8333, 1.0, 0.4277], ["Ga", 0.6667, 0.1667, 0.4277], ["Ga", 0.8333, 0.5, 0.4277], ["Ga", 0.0, 0.8333, 0.4277], ["Ga", 1.0, 0.3333, 0.4277], ["N", 0.0, 0.5, 0.4142], ["N", 0.1667, 0.8333, 0.4142], ["N", 0.0, 0.0, 0.4142], ["N", 0.1667, 0.3333, 0.4142], ["N", 0.3333, 0.6667, 0.4142], ["N", 0.3333, 0.1667, 0.4142], ["N", 0.5, 0.5, 0.4142], ["N", 0.6667, 0.8333, 0.4142], ["N", 0.5, 0.0, 0.4142], ["N", 0.6667, 0.3333, 0.4142], ["N", 0.8333, 0.6667, 0.4142], ["N", 0.8333, 0.1667, 0.4142], ["Ga", 0.0, 0.5, 0.3729], ["Ga", 0.1667, 0.8333, 0.3729], ["Ga", 0.0, 0.0, 0.3729], ["Ga", 0.1667, 0.3333, 0.3729], ["Ga", 0.3333, 0.6667, 0.3729], ["Ga", 0.3333, 0.1667, 0.3729], ["Ga", 0.5, 0.5, 0.3729], ["Ga", 0.6667, 0.8333, 0.3729], ["Ga", 0.5, 0.0, 0.3729], ["Ga", 0.6667, 0.3333, 0.3729], ["Ga", 0.8333, 0.6667, 0.3729], ["Ga", 0.8333, 0.1667, 0.3729], ["N", 0.1667, 0.6667, 0.3594], ["N", 0.3333, 1.0, 0.3594], ["N", 0.1667, 0.1667, 0.3594], ["N", 0.3333, 0.5, 0.3594], ["N", 0.5, 0.8333, 0.3594], ["N", 0.5, 0.3333, 0.3594], ["N", 0.6667, 0.6667, 0.3594], ["N", 0.8333, 1.0, 0.3594], ["N", 0.6667, 0.1667, 0.3594], ["N", 0.8333, 0.5, 0.3594], ["N", 0.0, 0.8333, 0.3594], ["N", 1.0, 0.3333, 0.3594], ["H", 0.3333, 1.0, 0.3379], ["H", 0.1667, 0.1667, 0.3379], ["H", 0.3333, 0.5, 0.3379], ["H", 0.5, 0.8333, 0.3379], ["H", 0.6667, 0.6667, 0.3379], ["H", 0.6667, 0.1667, 0.3379], ["H", 0.8333, 0.5, 0.3379], ["H", 0.0, 0.8333, 0.3379], ["H", 1.0, 0.3333, 0.3379], ["Ga", 0.9997, 0.5021, 0.9978], ["Ga", 0.1693, 0.8353, 0.0004], ["Ga", 0.0048, 0.003, 0.9999], ["Ga", 0.1761, 0.3498, 0.0004], ["Ga", 0.3261, 0.6503, 0.0005], ["Ga", 0.3364, 0.1683, 0.9976], ["Ga", 0.5101, 0.5056, 0.0003], ["Ga", 0.6723, 0.838, 0.0011], ["Ga", 0.498, 0.9997, 0.0009], ["Ga", 0.6636, 0.3272, 0.9979], ["Ga", 0.8384, 0.6706, 0.0031], ["Ga", 0.8291, 0.163, 0.0], ["N", 0.1683, 0.6659, 0.0131], ["N", 0.331, 0.0014, 0.0145], ["N", 0.1711, 0.1756, 0.0111], ["N", 0.3458, 0.5011, 0.0161], ["N", 0.4975, 0.8268, 0.0112], ["N", 0.5027, 0.336, 0.0129], ["N", 0.6732, 0.6734, 0.0147], ["N", 0.8377, 0.0011, 0.0139], ["N", 0.6668, 0.1655, 0.0146], ["N", 0.8318, 0.498, 0.012], ["N", 0.0034, 0.8365, 0.0152], ["N", 0.9994, 0.3332, 0.012], ["Ga", 0.1666, 0.6669, 0.0544], ["Ga", 0.3325, 0.0005, 0.0548], ["Ga", 0.1683, 0.1683, 0.0537], ["Ga", 0.3353, 0.5, 0.056], ["Ga", 0.4992, 0.8323, 0.0542], ["Ga", 0.5002, 0.3333, 0.054], ["Ga", 0.6669, 0.6673, 0.0555], ["Ga", 0.8344, 0.0005, 0.0549], ["Ga", 0.6667, 0.1671, 0.0549], ["Ga", 0.8326, 0.4983, 0.0541], ["Ga", 0.0009, 0.8343, 0.0554], ["Ga", 0.9995, 0.3331, 0.054], ["N", 0.0, 0.5, 0.0683], ["N", 0.1667, 0.8333, 0.0683], ["N", 0.0, 0.0, 0.0683], ["N", 0.1667, 0.3333, 0.0683], ["N", 0.3333, 0.6667, 0.0683], ["N", 0.3333, 0.1667, 0.0683], ["N", 0.5, 0.5, 0.0683], ["N", 0.6667, 0.8333, 0.0683], ["N", 0.5, 0.0, 0.0683], ["N", 0.6667, 0.3333, 0.0683], ["N", 0.8333, 0.6667, 0.0683], ["N", 0.8333, 0.1667, 0.0683], ["Ga", 0.0, 0.5, 0.1096], ["Ga", 0.1667, 0.8333, 0.1096], ["Ga", 0.0, 0.0, 0.1096], ["Ga", 0.1667, 0.3333, 0.1096], ["Ga", 0.3333, 0.6667, 0.1096], ["Ga", 0.3333, 0.1667, 0.1096], ["Ga", 0.5, 0.5, 0.1096], ["Ga", 0.6667, 0.8333, 0.1096], ["Ga", 0.5, 0.0, 0.1096], ["Ga", 0.6667, 0.3333, 0.1096], ["Ga", 0.8333, 0.6667, 0.1096], ["Ga", 0.8333, 0.1667, 0.1096], ["N", 0.1667, 0.6667, 0.1231], ["N", 0.3333, 1.0, 0.1231], ["N", 0.1667, 0.1667, 0.1231], ["N", 0.3333, 0.5, 0.1231], ["N", 0.5, 0.8333, 0.1231], ["N", 0.5, 0.3333, 0.1231], ["N", 0.6667, 0.6667, 0.1231], ["N", 0.8333, 1.0, 0.1231], ["N", 0.6667, 0.1667, 0.1231], ["N", 0.8333, 0.5, 0.1231], ["N", 0.0, 0.8333, 0.1231], ["N", 1.0, 0.3333, 0.1231], ["Ga", 0.1667, 0.6667, 0.1644], ["Ga", 0.3333, 1.0, 0.1644], ["Ga", 0.1667, 0.1667, 0.1644], ["Ga", 0.3333, 0.5, 0.1644], ["Ga", 0.5, 0.8333, 0.1644], ["Ga", 0.5, 0.3333, 0.1644], ["Ga", 0.6667, 0.6667, 0.1644], ["Ga", 0.8333, 1.0, 0.1644], ["Ga", 0.6667, 0.1667, 0.1644], ["Ga", 0.8333, 0.5, 0.1644], ["Ga", 0.0, 0.8333, 0.1644], ["Ga", 1.0, 0.3333, 0.1644], ["N", 0.0, 0.5, 0.178], ["N", 0.1667, 0.8333, 0.178], ["N", 0.0, 0.0, 0.178], ["N", 0.1667, 0.3333, 0.178], ["N", 0.3333, 0.6667, 0.178], ["N", 0.3333, 0.1667, 0.178], ["N", 0.5, 0.5, 0.178], ["N", 0.6667, 0.8333, 0.178], ["N", 0.5, 0.0, 0.178], ["N", 0.6667, 0.3333, 0.178], ["N", 0.8333, 0.6667, 0.178], ["N", 0.8333, 0.1667, 0.178], ["Ga", 0.0, 0.5, 0.2193], ["Ga", 0.1667, 0.8333, 0.2193], ["Ga", 0.0, 0.0, 0.2193], ["Ga", 0.1667, 0.3333, 0.2193], ["Ga", 0.3333, 0.6667, 0.2193], ["Ga", 0.3333, 0.1667, 0.2193], ["Ga", 0.5, 0.5, 0.2193], ["Ga", 0.6667, 0.8333, 0.2193], ["Ga", 0.5, 0.0, 0.2193], ["Ga", 0.6667, 0.3333, 0.2193], ["Ga", 0.8333, 0.6667, 0.2193], ["Ga", 0.8333, 0.1667, 0.2193], ["N", 0.1667, 0.6667, 0.2328], ["N", 0.3333, 1.0, 0.2328], ["N", 0.1667, 0.1667, 0.2328], ["N", 0.3333, 0.5, 0.2328], ["N", 0.5, 0.8333, 0.2328], ["N", 0.5, 0.3333, 0.2328], ["N", 0.6667, 0.6667, 0.2328], ["N", 0.8333, 1.0, 0.2328], ["N", 0.6667, 0.1667, 0.2328], ["N", 0.8333, 0.5, 0.2328], ["N", 0.0, 0.8333, 0.2328], ["N", 1.0, 0.3333, 0.2328], ["H", 0.3333, 1.0, 0.2543], ["H", 0.1667, 0.1667, 0.2543], ["H", 0.3333, 0.5, 0.2543], ["H", 0.5, 0.8333, 0.2543], ["H", 0.6667, 0.6667, 0.2543], ["H", 0.6667, 0.1667, 0.2543], ["H", 0.8333, 0.5, 0.2543], ["H", 0.0, 0.8333, 0.2543], ["H", 1.0, 0.3333, 0.2543], ["O", 0.3697, 0.6891, 0.8696], ["O", 0.9191, 0.178, 0.843], ["O", 0.4294, 0.2751, 0.7093], ["Si", 0.4317, 0.858, 0.7446], ["Sc", 0.5611, 0.4797, 0.7069], ["Si", 0.1437, 0.0165, 0.8244], ["O", 0.3325, 0.8951, 0.7273], ["O", 0.7195, 0.0974, 0.7681], ["Si", 0.2196, 0.417, 0.7065], ["O", 0.9877, 0.4754, 0.6296], ["O", 0.3052, 0.4637, 0.7817], ["O", 0.7617, 0.7297, 0.8003], ["Sc", 0.879, 0.8181, 0.7169], ["Sc", 0.0521, 0.754, 0.8484], ["O", 0.5085, 0.6777, 0.8146], ["O", 0.053, 0.2597, 0.7833], ["O", 0.4443, 0.9487, 0.6292], ["Si", 0.93, 0.3311, 0.7088], ["O", 0.8963, 0.4531, 0.7177], ["O", 0.0068, 0.9792, 0.9616], ["O", 0.3278, 0.8415, 0.9053], ["O", 0.1218, 0.8139, 0.9632], ["O", 0.9917, 0.8374, 0.6835], ["O", 0.5514, 0.1904, 0.792], ["Si", 0.1613, 0.4102, 0.7981], ["O", 0.9794, 0.8873, 0.8311], ["O", 0.873, 0.2819, 0.8925], ["Sc", 0.8592, 0.1605, 0.8023], ["Sc", 0.6623, 0.3554, 0.8154], ["Sc", 0.1834, 0.853, 0.7001], ["O", 0.5119, 0.485, 0.6298], ["O", 0.0285, 0.0138, 0.6341], ["O", 0.8876, 0.9975, 0.796], ["Si", 0.4902, 0.147, 0.9498], ["O", 0.0504, 0.3161, 0.9356], ["O", 0.5938, 0.934, 0.9231], ["Si", 0.0046, 0.8409, 0.9504], ["Si", 0.8939, 0.5788, 0.7354], ["Sc", 0.7314, 0.1551, 0.8609], ["O", 0.4565, 0.9208, 0.7769], ["O", 0.358, 0.1648, 0.9596], ["O", 0.2362, 0.4984, 0.97], ["Si", 0.5954, 0.6164, 0.7985], ["Si", 0.2553, 0.6844, 0.8912], ["Sc", 0.8814, 0.8222, 0.6514], ["O", 0.8432, 0.3422, 0.8017], ["O", 0.2325, 0.058, 0.6772], ["O", 0.5553, 0.6111, 0.7639], ["O", 0.1047, 0.6403, 0.8757], ["O", 0.2432, 0.5291, 0.6831], ["O", 0.2092, 0.5743, 0.9176], ["O", 0.1571, 0.0918, 0.7275], ["O", 0.1433, 0.3578, 0.6318], ["Si", 0.1879, 0.0337, 0.6431], ["Si", 0.8449, 0.6714, 0.9036], ["O", 0.7089, 0.682, 0.9151], ["O", 0.2639, 0.796, 0.6708], ["Si", 0.1255, 0.481, 0.9445], ["O", 0.8989, 0.5482, 0.7686], ["O", 0.0765, 0.3613, 0.7244], ["O", 0.2245, 0.2921, 0.6882], ["O", 0.7034, 0.8417, 0.9576], ["Si", 0.3921, 0.823, 0.6515], ["Si", 0.9704, 0.2275, 0.9079], ["O", 0.6325, 0.2849, 0.9606], ["Si", 0.7449, 0.038, 0.7374], ["Si", 0.6549, 0.481, 0.6415], ["Si", 0.2664, 0.1794, 0.7024], ["Sc", 0.3356, 0.4969, 0.6518], ["O", 0.0119, 0.5095, 0.9595], ["O", 0.8386, 0.7067, 0.9629], ["O", 0.3653, 0.6903, 0.7492], ["O", 0.8071, 0.1767, 0.7177], ["O", 0.1624, 0.0512, 0.7913], ["O", 0.9607, 0.3312, 0.6757], ["Si", 0.9573, 0.5056, 0.7961], ["Si", 0.3961, 0.5672, 0.7566], ["O", 0.7196, 0.3244, 0.8542], ["O", 0.4977, 0.1134, 0.916], ["O", 0.8678, 0.6671, 0.8702], ["O", 0.219, 0.9381, 0.8378], ["O", 0.554, 0.5636, 0.9629], ["O", 0.8658, 0.0621, 0.9161], ["Si", 0.9855, 0.3387, 0.6421], ["O", 0.7584, 0.5973, 0.7272], ["O", 0.5152, 0.6087, 0.6772], ["O", 0.5263, 0.8507, 0.6709], ["O", 0.4713, 0.0037, 0.9639], ["O", 0.6474, 0.0481, 0.8192], ["O", 0.0181, 0.7369, 0.7289], ["O", 0.6653, 0.4812, 0.6747], ["O", 0.9531, 0.5894, 0.8232], ["Si", 0.6884, 0.6867, 0.9486], ["O", 0.6577, 0.3504, 0.628], ["O", 0.6829, 0.8058, 0.6345], ["O", 0.7565, 0.8248, 0.6849], ["O", 0.7361, 0.8745, 0.8441], ["O", 0.1568, 0.8839, 0.6308], ["O", 0.7774, 0.1051, 0.9638], ["Sc", 0.8835, 0.4713, 0.879], ["O", 0.1545, 0.1485, 0.8419], ["Si", 0.0853, 0.241, 0.8508], ["Si", 0.8321, 0.8705, 0.8192], ["Sc", 0.5316, 0.8094, 0.8447], ["O", 0.8673, 0.191, 0.6295], ["O", 0.11, 0.5215, 0.7916], ["Si", 0.58, 0.0642, 0.7894], ["O", 0.3569, 0.6764, 0.6324], ["O", 0.8576, 0.9824, 0.7387], ["O", 0.5788, 0.4702, 0.8085], ["O", 0.9804, 0.8113, 0.9169], ["O", 0.3564, 0.4716, 0.7277], ["O", 0.1656, 0.3851, 0.8318], ["O", 0.5877, 0.9167, 0.7301], ["Sc", 0.0568, 0.091, 0.7649], ["Si", 0.488, 0.9687, 0.905], ["O", 0.7957, 0.6318, 0.6299], ["Si", 0.6123, 0.7707, 0.6671], ["Si", 0.7391, 0.9934, 0.9396], ["O", 0.8314, 0.5252, 0.9132], ["O", 0.5543, 0.9889, 0.8732], ["O", 0.0911, 0.2536, 0.8848], ["O", 0.309, 0.1711, 0.6283]]}, "definitions": "The barrier for holes is the channel's valence edge less the insulator's, and that for electrons is the insulator's conduction edge less the channel's. By our own rule, the glass's valence edge passes over one filled level for every 20 anions, which in oxides usually puts it 0.2 to 0.7 eV under the highest, and with nitrogen can put it further. Its conduction edge passes over up to as many empty levels that are spread over fewer than ten atoms.", "run_times": ["r²SCAN and HSE06 on the channel's crystal (4 atoms): 11 s on 16 vCPUs (Intel Xeon).", "melt, quench and vibrations of the glass with PET-MAD, 6 runs (114 atoms): 978 to 2,525 s each on 4 vCPUs (AMD EPYC, Intel Xeon).", "r²SCAN relaxation of the glass in the DFT code, 6 runs (114 atoms): 125 to 663 s each on 16 vCPUs (AMD EPYC, Intel Xeon).", "levels of the glass in the DFT code, once with HSE06 and twice with dielectric-dependent PBE0, 6 runs (114 atoms): 268 to 544 s each on 16 vCPUs (AMD EPYC, Intel Xeon).", "melt and quench of the insulator on the channel with PET-MAD, 10 runs (291 atoms): 796 to 1,895 s each on 16 vCPUs (AMD EPYC, Intel Xeon).", "r²SCAN relaxation of the stack in the DFT code, 10 runs (381 atoms): 300 to 758 s each on 16 vCPUs (AMD EPYC)."]}